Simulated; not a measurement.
{"formula": "La3MoN5", "space_group": "I4/mcm", "property": "Seebeck coefficient against doping and temperature", "of": {"carriers": "holes"}, "method": {"name": "Boltzmann equation at a constant relaxation time, on r²SCAN's bands with spin–orbit coupling", "program": "The DFT code and BoltzTraP2 26.3.1", "known_error": "In our tests on 18 doped crystals with gaps under 1 eV in r²SCAN, it missed 76 measured coefficients by 24 μV/K in the median, and nine in ten by under 100."}, "notes": ["BoltzTraP2 interpolated the bands from 214 k-points that symmetry leaves distinct, and misses further points near the edges by about 1 meV.", "Each mass is that of one parabolic band with as many holes and the same conductivity or Seebeck coefficient. Those are of the holes alone, and count the undoped crystal's own among them.", "The values without an axis are for grains of all orientations side by side.", "While one sign of carrier conducts, the coefficient depends on how the relaxation time changes with energy, and not on its length. The second set of values has scattering in proportion to the density of states, which in doped crystals missed measurements by more, nearly always falling short, and sometimes had the wrong sign.", "Doping only moves the Fermi level in the static crystal's bands, which is crude at 10²¹ per cm³. Phonon drag and polarons are left out, and whether the crystal can be so doped or so heated isn't calculated."], "caution": "Some of these results are doubtful; see the notes after them.", "structure": {"cell": {"a": 6.937, "c": 11.738}, "sites": [["La", "4a", 0, 0, 0.25], ["La", "8h", 0.1783, 0.6783, 0], ["Mo", "4b", 0, 0.5, 0.25], ["N", "4c", 0, 0, 0], ["N", "16l", 0.149, 0.649, 0.3462]], "relaxed_in": "r²SCAN", "starting_structure": "a calculated one from the Open Quantum Materials Database"}, "values": {"net_doping_per_cm3": [1e+18, 1e+19, 1e+20, 1e+21], "seebeck_coefficient_microvolt_per_K": {"300 K": [647, 450, 259, 101], "600 K": [739, 542, 345, 156], "900 K": [378, 565, 383, 187]}, "seebeck_coefficient_with_scattering_by_density_of_states_microvolt_per_K": {"300 K": [560, 365, 191, 76], "600 K": [686, 490, 298, 133], "900 K": [295, 527, 350, 165]}, "seebeck_coefficient_by_axis_microvolt_per_K": {"a": {"300 K": [646, 449, 258, 100], "600 K": [738, 540, 344, 156], "900 K": [417, 566, 381, 186]}, "c": {"300 K": [668, 472, 284, 114], "600 K": [756, 562, 364, 169], "900 K": [-2, 559, 409, 214]}}, "conductivity_over_relaxation_time_1e18_per_ohm_m_s": {"300 K": [0.025, 0.25, 2.5, 25], "600 K": [0.025, 0.25, 2.5, 25], "900 K": [0.059, 0.25, 2.5, 24]}, "conductivity_over_relaxation_time_by_axis_1e18_per_ohm_m_s": {"a": {"300 K": [0.035, 0.35, 3.5, 36], "600 K": [0.035, 0.35, 3.5, 36], "900 K": [0.08, 0.35, 3.5, 34]}, "c": {"300 K": [0.0034, 0.034, 0.35, 4.5], "600 K": [0.0041, 0.041, 0.42, 4.6], "900 K": [0.016, 0.047, 0.45, 4.8]}}, "undoped_seebeck_coefficient_microvolt_per_K": {"600 K": 145, "900 K": 163}, "undoped_seebeck_coefficient_with_scattering_by_density_of_states_microvolt_per_K": {"600 K": -8, "900 K": 74}, "undoped_seebeck_coefficient_by_axis_microvolt_per_K": {"a": {"600 K": 224, "900 K": 217}, "c": {"600 K": -464, "900 K": -253}}, "undoped_conductivity_over_relaxation_time_1e18_per_ohm_m_s": {"600 K": 0.0012, "900 K": 0.051}, "undoped_conductivity_over_relaxation_time_by_axis_1e18_per_ohm_m_s": {"a": {"600 K": 0.0016, "900 K": 0.068}, "c": {"600 K": 0.00041, "900 K": 0.018}}, "undoped_carriers_of_each_sign_per_cm3": {"600 K": 2.7e+16, "900 K": 1.2e+18}, "fermi_level_below_the_valence_band_top_eV": {"300 K": [-0.12, -0.06, 0.01, 0.11], "600 K": [-0.3, -0.18, -0.06, 0.1], "900 K": [-0.46, -0.33, -0.14, 0.06]}, "conductivity_mass_in_electron_masses": {"300 K": [1.1, 1.1, 1.1, 1.1], "600 K": [1.1, 1.1, 1.1, 1.1], "900 K": [1.1, 1.1, 1.1, 1.2]}, "seebeck_mass_in_electron_masses": {"300 K": [3.3, 3.3, 3.4, 3.7], "600 K": [3.4, 3.4, 3.4, 3.2], "900 K": [3.1, 3.1, 3.0, 2.9]}, "highest_power_factor_over_relaxation_time_1e10_W_per_m_K2_s": {"300 K": 26, "600 K": 62, "900 K": 86}, "doping_at_that_power_factor_per_cm3": {"300 K": 8e+20, "600 K": 1e+21, "900 K": 1e+21}, "seebeck_coefficient_at_that_power_factor_microvolt_per_K": {"300 K": 112, "600 K": 156, "900 K": 187}, "gap_of_these_bands_eV": 0.97}, "ground_state": {"method": "r²SCAN", "program": "dft", "energy_above_hull_meV_per_atom": 12, "magnetic_order": "none"}, "notes_on_the_results": {"notes": ["The undoped crystal's own electrons and holes change the coefficient by 10 μV/K or more up to 10¹⁹ per cm³ at 900 K, and the second set's often at heavier doping and lower temperature too. Those values hang on the gap, and on giving electrons and holes the same relaxation time. r²SCAN usually makes a gap too narrow. HSE06 gives these bands a gap of 1.48 eV.", "The bands have a gap of 0.97 eV, against a gap of 1.00 eV without spin–orbit coupling. r²SCAN puts empty f bands too low and filled ones too high, so these results would be unreliable if the narrow f bands of La lay near a band edge, which this calculation doesn't tell.", "Within 0.3 eV of their top, the valence bands have maxima at the zone-boundary point k = (0, 0, 1) (one valley), at the zone-boundary point k = (0, 0, 1) (one valley, 0.06 eV lower) and at the zone-boundary point k = (0, 0, 1) (one valley, 0.28 eV lower). Here k is in the reciprocal axes of the conventional cell. Valleys with a barrier of under 15 meV between them count as one.", "The undoped values hang on the gap, and the coefficient above all on the assumption that electrons and holes have the same relaxation time. At 600 K the two sets disagree even in its sign, so the bands alone don't settle it. At 600 K they hold only for a perfect crystal, since a real one's defects can outnumber so few carriers. At 300 K the gap is too wide for the sums to give them.", "The highest power factor is sought among the dopings of 10¹⁷ to 10²¹ per cm³ that give the coefficient the carriers' own sign, and leave the Fermi level within 0.5 eV of the gap. At 600 and 900 K it is still rising at one of those limits.", "The remaining notes are on the crystal's structure and ground state.", "At its size, the gap in r²SCAN is typically 20 to 40% too narrow, by our tests, and can be under half the real one."]}, "run_times": {"this_property": ["r²SCAN+SOC single point with band energies, 3 runs (18 atoms, 75 k-points): from 30 s (bands at 99 k-points) to 56 s (bands at 21 k-points) on 16 vCPUs, summing to 2.0 min.", "BoltzTraP2, band interpolation and Boltzmann transport (18 atoms, 11 bands, 214 irreducible k-points): 4 s on 4 vCPUs (AMD EPYC).", "BoltzTraP2, band interpolation and search for valleys (18 atoms, 11 bands, 214 irreducible k-points): 2 s on 4 vCPUs (AMD EPYC).", "Together these used 32 vCPU-minutes."]}}